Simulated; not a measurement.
{"formula": "LiScUSe4", "space_group": "Imma", "property": "Bader charges", "method": {"name": "r²SCAN+rVV10, with Bader's analysis of the density", "program": "our DFT code", "known_error": "In our tests on over 100 crystals, our DFT code's and VASP's mean charges of an element differed by 0.01 e in the median, and by about 0.3 e at most, in perchlorates, where our DFT code's match a calculation with all the electrons."}, "notes": ["A Bader charge is not an oxidation state: in a salt it's usually smaller, and in an alloy it also counts how the atoms share the space.", "Our own script averages the atoms' charges, and gives any maximum of the density on a bond between two like atoms of a non-metal or metalloid to those atoms.", "The values leave out spin–orbit coupling.", "The remaining notes are on the crystal's structure and ground state.", "A partly filled 5f shell has several states in r²SCAN, and a calculation can end in one that is up to 0.1 eV per atom above the lowest, with another gap and another ranking of the magnetic orders.", "The ground state's moments on uranium are the spins alone, without the orbital moments that spin–orbit coupling brings. The real moments on uranium, and their order, may be quite different, or they may vanish.", "r²SCAN puts the filled 5f levels of uranium too high and the empty ones too low, so the real gap may be much wider than r²SCAN's.", "The ground state's band edges weren't searched for again with spin–orbit coupling, so its gap with that may be too wide. The ground state's two gaps alone don't show whether spin–orbit coupling has inverted the bands.", "With spin–orbit coupling a gap in r²SCAN+rVV10 is usually too narrow, unless the bands are inverted, so it needn't be nearer the real one than the gap without.", "r²SCAN+rVV10 can choose the wrong magnetic order, or give one to a crystal that really has none."], "structure": {"cell": {"a": 7.827, "b": 8.403, "c": 11.197}, "sites": [["Li", "4e", 0, 0.25, 0.6398], ["Sc", "4c", 0.25, 0.25, 0.25], ["U", "4a", 0, 0, 0], ["Se", "8h", 0, 0.0255, 0.2507], ["Se", "8i", 0.245, 0.25, 0.0073]], "relaxed_in": "r²SCAN+rVV10", "starting_structure": "a calculated one from the Alexandria database"}, "values": {"mean_charges_e": {"Li": 0.89, "Sc": 1.81, "U": 2.0, "Se": -1.17}, "mean_basin_volumes_Å3": {"Li": 4.2, "Sc": 10.8, "U": 20.8, "Se": 37.1}}, "ground_state": {"method": "r²SCAN+rVV10", "program": "our DFT code", "energy_above_hull_meV_per_atom": 34, "magnetic_order": "antiferromagnetic"}, "run_times": {"this_property": ["Our DFT code, r²SCAN+rVV10 single point with Bader charges (28 atoms, 144 k-points, spin-polarised): 5.7 min on 16 vCPUs (Intel Xeon)."]}}